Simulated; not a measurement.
{"formula": "Y2Pt6GaB", "space_group": "R-3m", "property": "relaxed structure and formation energy", "method": {"name": "r²SCAN", "program": "our DFT code", "known_error": "On alloys and other crystals with few anions or none in our tests, it missed measured formation enthalpies by 0.05 eV per atom and volumes by 1.5% on average. Its competing phases and elements may have used any of our builds. Put on one zero, their energies agreed within 0.13 meV per atom in nine of ten, but about one magnetic run in fifty ended in another state."}, "notes": ["A learned potential took the relaxation's first steps, and DFT finished it. No distortion of lower symmetry was looked for, except any that an order of spins or orbitals brings, so the crystal may be unstable against one.", "The values with spin–orbit coupling rest on a further run, with no atom moved. All the others leave it out. In our tests on six compounds, our DFT code and VASP differed by 0.01 eV per atom on average in the coupling's effect on the formation energy.", "The hull is built from a list of measured and predicted phases of these elements, in the same method. Most of those were relaxed by a learned potential and then loosely by DFT, which in a few left the potential's cell as it was.", "In our tests the cohesive energies of 22 transition metals missed by 0.4 eV per atom on average, and a compound carries its elements' errors in proportion.", "The states at the Fermi level are averaged over about 0.1 eV.", "Our list of phases has no other structure of this formula, so none was compared."], "structure": {"cell": {"a": 5.608, "c": 19.278}, "sites": [["Y", "6c", 0, 0, 0.2897], ["Pt", "18h", 0.1622, 0.8378, 0.1011], ["Ga", "3a", 0, 0, 0], ["B", "3b", 0, 0, 0.5]], "relaxed_in": "r²SCAN", "before_relaxation": {"source": "a calculated one from the Alexandria database", "space_group": "R-3m", "cell": {"a": 5.658, "c": 19.396}, "sites": [["Y", "6c", 0, 0, 0.2893], ["Pt", "18h", 0.1621, 0.8379, 0.1014], ["Ga", "3a", 0, 0, 0], ["B", "3b", 0, 0, 0.5]]}}, "values": {"formation_energy_eV_per_atom": -1.003, "energy_above_hull_meV_per_atom": 27, "cohesive_energy_eV_per_atom": 6.14, "band_gap_eV": 0.0, "states_at_fermi_level_per_eV_per_atom": 0.19, "unenhanced_sommerfeld_coefficient_mJ_per_K2_per_mol_of_atoms": 0.44, "density_g_per_cm3": 13.55, "volume_Å3_per_atom": 17.5, "magnetic_order": "none", "formation_energy_with_spin_orbit_eV_per_atom": -0.968, "band_gap_with_spin_orbit_eV": 0.0, "states_at_fermi_level_with_spin_orbit_per_eV_per_atom": 0.19, "dimensions_of_bonding": 3, "is_polar": false, "nearest_neighbours_Å": {"Pt–B": 2.09, "Pt–Ga": 2.51, "Y–Pt": 3.01}, "neighbours": {"Y": "9 Pt (6 at 3.01 and 3 at 3.25 Å), 3 Ga at 3.35 Å and 3 Y at 3.65 Å", "Pt": "1 B at 2.09 Å, 1 Ga at 2.51 Å, 6 Pt (2 at 2.73, 2 at 2.88 and 2 at 3.03 Å) and 3 Y (2 at 3.01 and 1 at 3.25 Å)", "Ga": "6 Pt at 2.51 Å and 6 Y at 3.35 Å [icosahedron]", "B": "6 Pt at 2.09 Å [BPt₆ octahedron]"}, "lowest_mixture_of_other_formulas": [{"formula": "YPt3B", "space_group": "P4mm", "share_of_atoms": 0.5, "formation_energy_eV_per_atom": -1.007, "structure_is_by_analogy": true}, {"formula": "Y2Pt9Ga3", "space_group": "C2/c", "share_of_atoms": 0.241, "formation_energy_eV_per_atom": -0.935, "structure_is_by_analogy": true}, {"formula": "Y6Pt13Ga4", "space_group": "Im-3m", "share_of_atoms": 0.238, "formation_energy_eV_per_atom": -1.173}, {"formula": "YPt3Ga2", "space_group": "P6_3/mmc", "share_of_atoms": 0.021, "formation_energy_eV_per_atom": -1.028, "structure_is_from": "Alexandria"}], "energy_above_that_mixture_meV_per_atom": 27}, "repeats": [{"of": "relaxation and ground state", "report": ["VASP relaxed Y₂Pt₆GaB again in r²SCAN, from our DFT code's structure but with its own starting spins, with VASP's own PAW files and energies of the elements. Our DFT code's values are in brackets.", "It has space group R-3m, with a = 5.610 Å (5.608 Å), c = 19.271 Å (19.278 Å), and no atom shifted by more than 0.005 Å within the cell.", "Formation energy: −1.004 eV per atom (−1.003).", "Volume: 17.51 Å³ per atom (17.50).", "Gap: 0.00 eV (0.00)."], "run_times": {"this_calculation": ["The learned potential PET-OMat, finite-difference Hessian to precondition DFT's relaxation (10 atoms): 7 s on 4 vCPUs (AMD EPYC)."]}}], "notes_on_the_results": {"notes": ["The formation energy is relative to hcp Y (ferromagnetic in r²SCAN, unlike the real metal; the moments lower that metal by about 40 meV per Y atom), fcc Pt, α-Ga and α-rhombohedral B.", "No lower state came from starting with parallel spins.", "Its electrons could fill whole bands, but these overlap the next by at least 0.85 eV."]}, "run_times": {"relaxation_and_ground_state": ["The learned potential PET-MAD, first guess at the structure, which DFT may not use (10 atoms): 13 s on 4 vCPUs (AMD EPYC).", "Our DFT code, r²SCAN single point, 5 runs (10 atoms): from 9 s (196 k-points, light settings) to 27 s (675 k-points) on 4 vCPUs (Intel Xeon), summing to 83 s.", "Our DFT code, r²SCAN relaxation (10 atoms, 245 k-points, 6 steps): 10 s on 16 vCPUs (Intel Xeon).", "Our DFT code, r²SCAN single point with band energies, 2 runs (10 atoms, 245 k-points): 15 s (bands at 165 k-points) and 21 s (bands at 524 k-points) on 16 vCPUs (Intel Xeon).", "Our DFT code, r²SCAN single point with band energies, 2 runs (10 atoms, 245 k-points): 22 s (bands at 19 k-points) and 26 s (bands at 30 k-points) on 4 vCPUs (Intel Xeon).", "Our DFT code, r²SCAN single point with density of states (10 atoms, 100 k-points, 800-point k-mesh for the density of states): 26 s on 4 vCPUs (Intel Xeon).", "Our DFT code, r²SCAN+SOC single point with density of states (10 atoms, 100 k-points, 800-point k-mesh for the density of states): 24 s on 16 vCPUs (Intel Xeon).", "Together these used 30 vCPU-minutes."]}}